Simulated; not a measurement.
{"step": "SiClCH3* → SiCH3* + Cl*", "face": "TiSi(210)", "about": "Part of a network of reactions for the thermal atomic layer deposition of TiSi on itself. The slab was cut from the crystal at rev-vdW-DF2's lattice (a = 6.520, b = 3.632, c = 4.994 Å), and is 8.2 Å thick, with its lowest 56% of atoms held and Si outermost. In rev-vdW-DF2 it had the lowest surface energy of 38 endings of 9 low-index faces that aren't polar, each in its smallest cell, at chemical potentials midway between those of the film's equilibria with its two neighbouring solids. In rev-vdW-DF2's tests of this slab with Cl, CO and an adatom, a finer k-mesh than the energies' moved an energy of adsorption by up to 0.005 eV (0.3%), a wider cell (where the site was the same) by 0.006 eV (0.4%), and more held layers by 0.03 eV (1.6%), where the percentages are of those energies' mean size.", "method": "Plane-wave PAW DFT in our DFT code. rev-vdW-DF2 made the structures and vibrations, from starts that learned potentials proposed, and r²SCAN+rVV10, optB88-vdW and RPBE are single points on those structures. optB88-vdW is close kin to rev-vdW-DF2, so their agreement shows little, and RPBE has no dispersion, so it binds large fragments too weakly. A star marks what is adsorbed. Each fragment is alone in its cell on a clean face, where a film that grows is crowded and rough. Energies are electronic, with no zero-point energy unless they say so. The slab is Ti32Si32, with its lowest 36 atoms held, in a cell of 0.97 nm² by 25 Å, with a dipole correction. Its k-mesh is 2×2 shifted for structures and 3×3 shifted for energies, which are extrapolated from a Gaussian smearing of 0.2 eV. Each energy had a search for lower electronic states. rev-vdW-DF2's also tested for a magnet, and the other methods have spin only where it found one. Wavenumbers are with the slab held still, so by the reduced mass the stretch of a bond to one of its atoms is too low, by up to about half where that atom is much the lighter. Reactants and products are each at their lowest found, and apart, from runs that aren't among those timed here. Atoms count as bonded within 1.22 times the sum of their covalent radii plus 0.1 Å, and hollows of different stacking aren't told apart.", "search": "The learned potential PET-MAD began 18 scans and 40 guesses with the bonds half made, and refined the lowest, which it also tried at 24 other places. Another learned potential climbed from 32 copies of the lowest tops. DFT tried 5 of the lowest paths, and a lower one may exist. Moves between sites and conformers are taken to be faster than the step. One calculator jumped between all these structures, which is the likely cause of any warning on its trajectory's energy.", "known_errors": ["Against 15 barriers of small molecules on Ru, Rh, Ir and NiAl, derived from measurements (three are those of functionals that match molecular beams, one of them RPBE), the mean absolute error was 0.41 eV (46% of the mean size) in rev-vdW-DF2, 0.50 (55%) in r²SCAN+rVV10, 0.35 (39%) in optB88-vdW and 0.16 (18%) in RPBE. On average rev-vdW-DF2 put the 7 from the gas 0.56 eV (77%) too low, the 5 splittings on the surface 0.29 eV (31%) too low and the 3 recombinations 0.28 eV (22%) too high. In rev-vdW-DF2, 29 differences between them of over 0.2 eV (0.87 on average) were 58% off, and 86% had the right sign. So rev-vdW-DF2 missed our pass mark (0.2 eV and 25%, with differences under 50% off and 85% right in sign). RPBE met it. Trends between faces are barely tested. No measured case had a halogen, a precursor or a large ligand, or was on Mo or a silicide.", "A random 162 steps were searched again on PET-MAD alone, about three times as hard and from another seed. In rev-vdW-DF2 its top was over 0.1 eV lower (about 14% of a typical barrier) in 24, and that much higher in 11. Only 10 of the lower ones were converged saddles that lead to the products, and those were at most 0.5 eV lower.", "As a test of the program alone, VASP made r²SCAN+rVV10 single points on the same structures for 1099 steps of smaller fragments without spin. Its barriers differed from our DFT code's by a mean 0.004 eV (0.6% of their mean size), and by at most 0.03."], "outcome": "The top is a saddle that was converged on DFT's forces, with a negative curvature along its mode. DFT relaxations from its two sides gave the structures before and after it. Those could stop at 0.05 eV/Å, so either may be a shelf and no true minimum.", "top_above_the_reactants_eV": {"rev-vdW-DF2": 0.24, "r²SCAN+rVV10": 0.27, "optB88-vdW": 0.22, "RPBE": 0.24, "range": "0.05 eV, 21% of their mean size (0.05 eV without RPBE)"}, "reaction_energy_eV": {"rev-vdW-DF2": 0.16, "r²SCAN+rVV10": 0.21, "optB88-vdW": 0.15, "RPBE": 0.28, "range": "0.13 eV, 65% of their mean size (0.06 eV without RPBE)", "signs": "agree"}, "rates": {"about": "By transition-state theory, at kT/h over the highest in free energy of the top and the two sides, with no tunnelling, diffusion or count of equivalent paths. Where two fragments meet, a constant is per site, and is to be multiplied by both coverages. The adsorbate's atoms vibrate harmonically on a rigid slab, with imaginary modes and those under 50 cm⁻¹ raised to that, which understates the entropy of what is loosely bound.", "°C": [200, 300, 400], "forward": {"rev-vdW-DF2_zero_point_change_to_the_top_eV": -0.01, "rev-vdW-DF2_prefactor_over_the_top_at_300_°C_per_s": "4.8e+12", "log10_rate_constant_per_s": {"rev-vdW-DF2": [10.2, 10.7, 11.0], "r²SCAN+rVV10": [10.0, 10.5, 10.8], "optB88-vdW": [10.4, 10.8, 11.1], "RPBE": [10.2, 10.7, 11.0], "range": [0.4, 0.3, 0.3], "range_without_RPBE": [0.4, 0.3, 0.3]}}, "backward": {"rev-vdW-DF2_zero_point_change_to_the_top_eV": 0.01, "rev-vdW-DF2_prefactor_over_the_top_at_300_°C_per_s": "6.3e+12", "log10_rate_constant_per_s": {"rev-vdW-DF2": [11.8, 12.0, 12.1], "r²SCAN+rVV10": [12.1, 12.2, 12.3], "optB88-vdW": [11.9, 12.1, 12.2], "RPBE": [13.0, 13.0, 13.0], "range": [1.2, 1.0, 0.9], "range_without_RPBE": [0.3, 0.2, 0.2]}}}, "in_rev-vdW-DF2": {"apart": {"SiClCH3*": "Si to 1 Si and 2 Ti; Cl to 1 Ti", "SiCH3*": "C to 1 Ti; H to 1 Ti; Si to 2 Si and 2 Ti", "Cl*": "Cl to 1 Ti"}, "along_the_path": {"before": {"eV_against_the_top_on_the_structures_mesh": -0.05, "parting_Si5–Cl6_Å": 2.31, "bonded": "Si to 1 Si and 2 Ti; Cl to 1 Ti"}, "top": {"eV_against_the_top_on_the_structures_mesh": 0.0, "parting_Si5–Cl6_Å": 2.74, "bonded": "Si to 1 Si and 2 Ti; Cl to 1 Ti"}, "after": {"eV_against_the_top_on_the_structures_mesh": -0.05, "parting_Si5–Cl6_Å": 3.4, "bonded": "Si to 1 Si and 2 Ti; Cl to 1 Ti"}}, "at_the_top": {"bonds_to_the_slab_Å": {"Si5–Si(s)": [2.35], "Si5–Ti(s)": [2.41, 3.12], "Cl6–Ti(s)": [2.36]}, "own_bonds_Å": {"C1–H2": 1.1, "C1–H3": 1.1, "C1–H4": 1.1, "C1–Si5": 1.89}, "bader_charge_e": -0.55, "bader_charges_e": {"C1": -0.71, "H2": 0.03, "H3": 0.05, "H4": 0.04, "Si5": 0.68, "Cl6": -0.63}, "work_function_eV": {"clean": 4.59, "with_it": 4.45}, "d_band_centre_of_the_bonded_atoms_when_clean_eV": 1.05, "largest_move_of_a_slab_atom_Å": 0.3, "wavenumbers_cm-1": "70i 72 84 92 147 166 211 249 274 683 740 747 1214 1385 1394 2939 3016 3045", "structure_Å": "C1 0.00 0.00 3.19; H2 1.09 0.14 3.22; H3 -0.50 0.93 3.49; H4 -0.27 -0.79 3.91; Si5 -0.48 -0.53 1.45; Cl6 -3.08 -0.21 2.23; Ti(s) -0.25 -1.36 -0.80; Ti(s) -3.13 -0.04 -0.12; Si(s) -0.89 1.19 -0.10"}}, "notes": ["In RPBE the top lies below the reactants or the products, so the barrier is only the rise to the higher of those."], "run_times": ["a search for a fragment's poses with the learned potential PET-MAD (70 atoms): 298 s on 16 vCPUs (AMD EPYC).", "a search for a step's saddles with the learned potential PET-MAD (70 atoms): 992 s on 16 vCPUs (Intel Xeon).", "rev-vdW-DF2 search for a saddle and its ends in our DFT code, with the learned potential PET-MAD choosing the steps, 2 runs (70 atoms): 187 to 545 s each on 16 vCPUs (AMD EPYC).", "rev-vdW-DF2 relaxation of a slab in our DFT code (64 atoms): 52 s on 16 vCPUs (Intel Xeon).", "rev-vdW-DF2 single point on a slab in our DFT code, with a search for lower electronic states, 3 runs (64 to 70 atoms): 60 to 227 s each on 16 vCPUs (AMD EPYC, Intel Xeon).", "r²SCAN+rVV10 single point on a slab in our DFT code, with a search for lower electronic states, 2 runs (64 to 70 atoms): 213 to 346 s each on 16 vCPUs (Intel Xeon).", "optB88-vdW single point on a slab in our DFT code, with a search for lower electronic states, 2 runs (64 to 70 atoms): 35 to 72 s each on 16 vCPUs (AMD EPYC, Intel Xeon).", "RPBE single point on a slab in our DFT code, with a search for lower electronic states, 2 runs (64 to 70 atoms): 29 to 32 s each on 16 vCPUs (AMD EPYC, Intel Xeon).", "searches for saddles and their ends with a learned potential, and not DFT (70 atoms): 23 s on one shared H100.", "rev-vdW-DF2 force constants of an adsorbate by finite differences in our DFT code (70 atoms): 368 s on 16 vCPUs (AMD EPYC)."]}